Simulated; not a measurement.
{"formula": "BaLa(BO3)2", "space_group": "C2/c", "property": "Bader charges", "method": {"name": "r²SCAN, with Bader's analysis of the density", "program": "our DFT code", "known_error": "In our tests on over 100 crystals, our DFT code's and VASP's mean charges of an element differed by 0.01 e in the median, and by about 0.3 e at most, in perchlorates, where our DFT code's match a calculation with all the electrons."}, "notes": ["A Bader charge is not an oxidation state: in a salt it's usually smaller, and in an alloy it also counts how the atoms share the space.", "Our own script averages the atoms' charges, and gives any maximum of the density on a bond between two like atoms of a non-metal or metalloid to those atoms.", "Electrons between the atoms, as in an electride, count as an atom's unless the density has a maximum there.", "The remaining notes are on the crystal's structure and ground state.", "r²SCAN can give a metal moments that are too large, or that the real one lacks, and can choose the wrong order."], "caution": "The crystal's structure or ground state is in some doubt; see the notes after the results.", "structure": {"cell": {"a": 8.68, "b": 10.184, "c": 7.107, "beta": 111.39}, "sites": [["Ba", "4e", 0, 0.1441, 0.25], ["La", "4e", 0, 0.5973, 0.25], ["B", "8f", 0.2466, 0.3814, 0.2698], ["O", "8f", 0.0952, 0.3853, 0.1147], ["O", "8f", 0.1691, 0.2338, 0.679], ["O", "8f", 0.1995, 0.0072, 0.6185]], "relaxed_in": "r²SCAN", "starting_structure": "a calculated one from the Alexandria database"}, "values": {"mean_charges_e": {"Ba": 1.67, "La": 2.28, "B": 2.4, "O": -1.46}, "mean_basin_volumes_Å3": {"Ba": 24.4, "La": 18.3, "B": 1.6, "O": 16.7}}, "ground_state": {"method": "r²SCAN", "program": "our DFT code", "energy_above_hull_meV_per_atom": 89, "magnetic_order": "ferromagnetic", "kind_of_order_is_decided_in_this_method": false}, "notes_on_the_results": {"notes": ["The remaining notes are on the crystal's structure and ground state.", "The magnetic order is undecided, since a rougher run with opposed spins, which are slight within the atomic spheres, ended near or below parallel spins and wasn't followed up.", "The crystal's carriers and moments are those of holes in its anions' p bands. A functional without exact exchange spreads such holes too far, and so can a hybrid on the same symmetric structure. A real crystal would probably trap them, on single anions or in bonds between two, and not be a magnetic metal."]}, "run_times": {"this_property": ["Our DFT code, r²SCAN single point with Bader charges (20 atoms, 324 k-points, spin-polarised): 55 s on 16 vCPUs (AMD EPYC)."]}}